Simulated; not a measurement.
{"formula": "CuWO4", "space_group": "P2/c", "property": "altermagnetism and spin splitting", "method": {"name": "r²SCAN", "program": "dft", "known_error": "Its classing of a given order agreed with a second analysis for all 137 antiferromagnets in our tests, so it is as sure as the calculated order and structure."}, "notes": ["The values leave out spin–orbit coupling.", "The remaining notes are on the crystal's structure and ground state.", "r²SCAN can choose the wrong magnetic order, or give one to a crystal that really has none."], "caution": "The crystal's structure or ground state is in some doubt; see the notes after the results.", "values": {"is_altermagnet": false, "largest_spin_moment_within_a_sphere_μB": 0.68}, "measured": ["Measured on CuWO4 (triclinic cuproscheelite, P-1): ordered moment 0.67 μB (for Cu).", "Measured on CuWO4 (P-1): ordered moment 0.67 μB (for Cu)."], "structure": {"cell": {"a": 4.681, "b": 5.512, "c": 5.071, "beta": 95.15}, "sites": [["Cu", "2e", 0, 0.1639, 0.25], ["W", "2f", 0.5, 0.6854, 0.25], ["O", "4g", 0.2492, 0.1091, 0.8701], ["O", "4g", 0.2802, 0.3923, 0.4213]], "relaxed_in": "r²SCAN", "starting_structure": "a calculated one from the Materials Project"}, "ground_state": {"method": "r²SCAN", "program": "dft", "energy_above_hull_meV_per_atom": 16, "magnetic_order": "antiferromagnetic"}, "notes_on_the_results": {"notes": ["In the calculated order, spins are parallel out to 3.11 Å, and opposed in all of the Cu–Cu pairs at 4.49 Å and in none at 4.68 Å. The real crystal's pattern can be another.", "It isn't an altermagnet, since a translation takes one spin's atoms to the other's, which makes the two spins' bands the same at every k-point. None of the orders that were searched is one.", "The remaining notes are on the crystal's structure and ground state.", "Another structure of this formula, a measured one (COD 2101692) in space group P-1, lies 11 meV per atom below the crystal.", "Without a U, the gap in r²SCAN of a compound with moments on an open d shell can be several times too narrow."]}}